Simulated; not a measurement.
{"formula": "BaCa2LaCo", "space_group": "P4/mmm", "property": "magnetic moments under pressure", "method": {"name": "r²SCAN, from cells of slightly less and more volume with the shape and atoms relaxed, at 0 K", "program": "dft", "known_error": "In our tests of r²SCAN on three strongly magnetic metals, the net moment's fall with pressure was within 12% of the measured one in two of them, but three times too small in YFe₂, and in 29 crystals whose d ln m/d ln V was 1 or more, another meta-GGA found no magnetic order in half, and typically differed by a factor of two in the rest."}, "notes": ["The remaining notes are on the crystal's structure and ground state.", "r²SCAN puts the magnetic metals Cr, Fe and Co too low in energy beside many of their compounds, so one that has been made can seem unstable, most of all where that element is among its competing phases.", "r²SCAN can give a metal moments that are too large, or that the real one lacks, and can choose the wrong order."], "caution": "The crystal's structure or ground state is in some doubt; see the notes after the results.", "values": {"log_moment_slope_with_log_volume": 1.6, "hydrostatic_bulk_modulus_GPa": 21.9}, "structure": {"cell": {"a": 5.95, "c": 5.264}, "sites": [["Ba", "1a", 0, 0, 0], ["Ca", "2e", 0, 0.5, 0.5], ["La", "1c", 0.5, 0.5, 0], ["Co", "1d", 0.5, 0.5, 0.5]], "relaxed_in": "r²SCAN", "starting_structure": "a calculated one from the Alexandria database"}, "ground_state": {"method": "r²SCAN", "program": "dft", "energy_above_hull_meV_per_atom": 121, "magnetic_order": "ferrimagnetic", "kind_of_order_is_decided_in_this_method": false}, "notes_on_the_results": {"notes": ["With 2% less and more volume (steps of 0.02 in ln V), and the shape and atoms relaxed, in the same magnetic order, the pressure changes by +0.45 and −0.43 GPa, which is a bulk modulus of 21.9 GPa. Each 1% of volume changes a by 0.39% and c by 0.22%.", "The integral of the spin density's size, which is 0.62 μB per atom, changes by −3.54% when squeezed and by +2.87% when stretched, so d ln m/d ln V is 1.60. The net moment changes by −0.042 and +0.022 μB per formula unit.", "The remaining notes are on the crystal's structure and ground state.", "The magnetic order is undecided, since the lowest states are too close to rank with confidence.", "In its magnetic order, a distortion shifts atoms by up to 0.02 Å, which is averaged out in the structure that is given."]}, "run_times": {"this_property": ["r²SCAN relaxation in a fixed cell, 5 runs (10 atoms, 294 k-points, spin-polarised): from 50 s to 97 s (both of those: 3 steps) on 16 vCPUs, summing to 5.7 min."]}}